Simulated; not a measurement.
{"formula": "Cu2Zn0.25Fe0.75GeS4", "space_group": "I-42m", "property": "random alloy", "of": {"alloy": "Cu2Zn1-xFexGeS4", "x": 0.75}, "method": {"name": "r²SCAN on a special quasirandom cell of 128 atoms, at 0 K and without the entropy of mixing; the gap is HSE06's without spin–orbit coupling, from that cell's highest filled level to its lowest empty one", "program": "The DFT code, and icet 4.0 for the arrangement", "known_error": "We have no test on such alloys, and in our tests on seven alloys with a gap and no moments, whose interaction parameters were between 0 and 0.25 eV, those lay 0.03 eV from measured or fitted values on average, usually above."}, "notes": ["In our tests two codes' mixing energies differed by up to 1.3 meV per atom, which here would be 0.06 eV in the interaction parameter.", "Without a U, r²SCAN's gap in a compound with moments on an open d shell can be several times too narrow, or missing.", "r²SCAN can choose the wrong magnetic order for an end member, or give one to a crystal that really has none.", "The cell holds only 4 Zn atoms, so it is a rough stand-in for a random alloy.", "The distances are means over each shared site's 4 nearest atoms."], "structure": {"cell": {"a": 5.299, "c": 10.492}, "sites": [["Cu", "4d", 0, 0.5, 0.25], [{"Zn": 0.25, "Fe": 0.75}, "2a", 0, 0, 0], ["Ge", "2b", 0, 0, 0.5], ["S", "8i", 0.2448, 0.2448, 0.3739]], "relaxed_in": "r²SCAN", "starting_structure": "one between the relaxed Cu2ZnGeS4 and Cu2FeGeS4, both begun in the structure of Cu2ZnGeS4, which is a calculated one from the Materials Project"}, "values": {"band_gap_eV": null, "mixing_energy_meV_per_atom": -0.2, "interaction_parameter_eV_per_shared_site": -0.01, "formation_energy_eV_per_atom": -0.494, "net_spin_moment_μB_per_atom": 0.0, "mean_sizes_of_spin_moments_in_atomic_spheres_μB": {"Fe": 3.21}, "density_g_per_cm3": 4.35, "volume_Å3_per_atom": 18.41, "volume_above_vegards_law_percent": -0.1, "mean_nearest_neighbour_distances_Å": {"Zn–S": 2.35, "Fe–S": 2.32}}, "ground_state": {"method": "r²SCAN", "program": "dft", "energy_above_hull_meV_per_atom": 0}, "notes_on_the_results": {"notes": ["Its gap in HSE06 has no value. The magnetic cell is over our size limit for HSE06, of about 1370 valence electrons.", "The cell's spins were started in the antiferromagnetic order that was found for Cu2FeGeS4. No other start was tried, so a lower state may exist, and a real alloy's spins may be disordered. The mixing energy is taken from each end member's own lowest state, which for Cu2ZnGeS4 has no moments.", "The structure is the supercell's average, in Cu2ZnGeS4's symmetry, and the atoms lie up to 0.03 Å from its sites. A learned potential took the relaxation's first steps, and DFT finished it.", "The formation energy is relative to fcc Cu, ferromagnetic bcc Fe, hcp Zn, diamond Ge and orthorhombic S₈."]}, "run_times": {"this_property": ["r²SCAN single point, 3 runs (8 atoms): from 7 s (245 k-points) to 20 s (75 k-points, spin-polarised) on 4 vCPUs (Intel Xeon), summing to 35 s.", "r²SCAN relaxation (8 atoms, 147 k-points, 4 steps): 9 s on 4 vCPUs (Intel Xeon 6975P-C).", "r²SCAN single point with band energies, 2 runs (8 atoms, 147 k-points): 4 s (bands at 3 k-points) and 18 s (bands at 90 k-points) on 4 vCPUs (Intel Xeon 6975P-C).", "The learned potential PET-OMat, first guess at the structure, which DFT may not use (8 atoms): 9 s on 4 vCPUs (AMD EPYC).", "r²SCAN single point, 8 runs: from 8 s (8 atoms, 75 k-points, light settings) to 45 s (16 atoms, 64 k-points, spin-polarised, light settings) on 4 vCPUs (Intel Xeon), summing to 3.3 min.", "r²SCAN single point, 4 runs (spin-polarised): from 6 s (16 atoms, 64 k-points, light settings) to 13 min (128 atoms, 3×3×3 k-mesh) on 16 vCPUs, summing to 14 min.", "r²SCAN relaxation (8 atoms, 147 k-points, spin-polarised, 6 steps): 50 s on 4 vCPUs (Intel Xeon).", "r²SCAN relaxation (128 atoms, 8 k-points, spin-polarised, 4 steps): 7.3 min on 16 vCPUs (Intel Xeon).", "r²SCAN single point with band energies, 7 runs (spin-polarised): from 13 s (16 atoms, 128 k-points, bands at 22 k-points) to 42 min (128 atoms, 3×3×3 k-mesh, bands at 58 k-points) on 16 vCPUs, summing to 94 min.", "The learned potential PET-OMat, relaxations of the shaken end members, with the choice of their supercell (128 atoms): 45 s on 4 vCPUs (Intel Xeon).", "icet and the learned potential PET-OMat, search for a special quasirandom structure, and its relaxation to start DFT from (128 atoms): 29 s on 4 vCPUs (Intel Xeon).", "Together these used 31 vCPU-hours.", "Its runs, timed or not, include those on its pure end members."]}}